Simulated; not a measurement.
{"fragment": "SiH3SiHSiH3", "formula": "Si3H7", "covered_by": "CH2CHCH2*, 6 in the cell, or 5.2 a nm²", "face": "NiSi₂(111)", "about": "Part of a network of reactions for the thermal atomic layer deposition of NiSi2 on itself. The slab was cut from the crystal at rev-vdW-DF2's lattice (a = 5.437 Å), and is 10.9 Å thick, with its lowest 50% of atoms held and Si outermost. In rev-vdW-DF2 it had the lowest surface energy of 18 endings of 9 low-index faces that aren't polar, each in its smallest cell, at chemical potentials midway between those of the film's equilibria with its two neighbouring solids. In rev-vdW-DF2's tests of this slab with Cl, CO and an adatom, a finer k-mesh than the energies' moved an energy of adsorption by up to 0.02 eV (2.5%), a wider cell (where the site was the same) by 0.009 eV (1.1%), and more held layers by 0.01 eV (1.2%), where the percentages are of those energies' mean size.", "method": "Plane-wave PAW DFT in our DFT code. rev-vdW-DF2 made the structures and vibrations, from starts that learned potentials proposed, and r²SCAN+rVV10, optB88-vdW and RPBE are single points on those structures. optB88-vdW is close kin to rev-vdW-DF2, so their agreement shows little. RPBE has no dispersion, so it binds large fragments too weakly, to the slab and to each other. A star marks what is adsorbed. Energies are electronic, with no zero-point energy unless they say so. PET-MAD ran with D3 dispersion. The slab is Ni36Si72, with its lowest 54 atoms held, in a cell of 1.15 nm² by 30 Å, with a dipole correction. Its k-mesh is 2×2 shifted for structures and 3×3 shifted for energies, which are extrapolated from a Gaussian smearing of 0.2 eV. Each energy had a search for lower electronic states. rev-vdW-DF2's also tested for a magnet, and the other methods have spin only where it found one. In a bond or a structure the slab's atoms are marked (s) and the layer's (l), and z is from the slab's highest atom under the layer alone. Atoms count as bonded within 1.22 times the sum of their covalent radii plus 0.1 Å, and hollows of different stacking aren't told apart. Wavenumbers are with the slab held still, so by the reduced mass the stretch of a bond to one of its atoms is too low, by up to about half where that atom is much the lighter. The layer is held still too, so the stretch of a heavy atom's bond to one of its light atoms can be several times too low. The layer's copies are spectators, and whatever the equation names is added to them. Every structure has that same count, which stay whole on the slab but are arranged anew, and its energy is taken against the layer alone, as its own search arranged it, which needn't be the lowest way. What is added can squeeze the spectators into the rest of a small cell, which can cost more than on a wide face at this coverage. Only a metal atom that is added, bare or in a complex, may bond to spectators, and not if one of its ligands is their like. Any other bond to one counts as another species, and so as another step. Whether such a layer would form, or last at a process's temperature, isn't tested here.", "the_layer_alone_in_rev-vdW-DF2": {"copies_by_their_bonds": {"C to 1 Si": 4, "C to 1 Si (×3)": 2}, "it_rebuilds_the_face": "It moves atoms of the slab by up to about 0.9 Å."}, "known_errors": ["Against 9 binding energies of H, O and small molecules on Ru, Rh and Ir, derived from measurements, the mean absolute error was 0.33 eV (29% of the mean size) in rev-vdW-DF2, 0.49 (43%) in r²SCAN+rVV10, 0.33 (29%) in optB88-vdW and 0.29 (25%) in RPBE. In rev-vdW-DF2, all of them were too strong. RPBE's error is mostly that of NH₃ and two alkanes, which it binds too weakly or not at all. In rev-vdW-DF2, 7 differences between them of over 0.2 eV (0.61 on average) were 25% off, and 100% had the right sign. So rev-vdW-DF2 missed our pass mark (0.2 eV and 25%, with differences under 50% off and 85% right in sign). Trends between faces are barely tested. No measured case had a halogen, a precursor or a large ligand, or was on Mo or a compound.", "That check is of clean faces. Among spectators only two values were checked, water's binding among O on Ru and CO's barrier to burning among O on Rh (with 0.44 of a layer, against the measured 0.5), and the mean absolute error was 0.18 eV (20% of the mean size) in rev-vdW-DF2, 0.33 (37%) in r²SCAN+rVV10, 0.18 (21%) in optB88-vdW and 0.27 (30%) in RPBE. These are too few for a pass.", "A lower arrangement may exist. A fragment that is no step's reactant has seldom had such a start.", "Of 161 random states and tops on covered faces, a search twice as long from another seed found one lower by over 0.1 eV for 29 (18%), by 1.12 eV at most, and only a higher one for 25. It found one for 1 of the 2 that had none.", "In 14 random cases with no spin in the narrower cells, VASP's r²SCAN+rVV10 gave the saddles' heights over their two ends within 0.008 eV of this program's on average (1.0% of their mean size), and 0.04 eV at worst."], "search": "The learned potential PET-MAD relaxed 121 starts, and then 64 changes to the lowest. Some were set aside, as it bonded to a spectator (12 starts); two spectators came within bonding distance (11 starts); a spectator rose out of contact with the slab (7 starts); one of the slab's atoms left its site (5 starts); it broke up (1 start); a spectator broke up (1 start). Another learned potential relaxed the lowest again. DFT relaxed 2 of the proposed structures.", "reaction": "3 SiH4(g) → SiH3SiHSiH3* + 2.5 H2(g)", "its_energy_eV": {"covered": {"r²SCAN+rVV10": 0.47, "optB88-vdW": 0.6, "RPBE": 2.39, "signs": "agree"}, "clean": {"rev-vdW-DF2": -0.85, "r²SCAN+rVV10": -0.9, "optB88-vdW": -0.89, "RPBE": -0.02}}, "rise_from_the_clean_face_eV": {"r²SCAN+rVV10": 1.37, "optB88-vdW": 1.49, "RPBE": 2.41, "signs": "agree"}, "in_rev-vdW-DF2": {"bonded": "Si to 1 Si", "bonded_on_the_clean_face": "Si to 1 Si", "bonds_to_the_slab_Å": {"Si5–Si(s)": [2.51]}, "own_bonds_Å": {"Si1–H2": 1.49, "Si1–H3": 1.49, "Si1–H4": 1.5, "Si1–Si5": 2.38, "Si5–H6": 1.5, "Si5–Si7": 2.38, "Si7–H8": 1.49, "Si7–H9": 1.5, "Si7–H10": 1.5}, "bader_charge_e": -0.08, "bader_charges_e": {"Si1": 1.93, "Si5": 0.61, "Si7": 1.9}, "work_function_eV": {"the_layer_alone": 3.99, "with_it": 4.28}, "wavenumbers_cm-1": "88 97 111 119 134 175 188 234 294 392 405 471 485 509 542 665 696 837 861 903 919 921 940 2110 2110 2123 2145 2172 2175 2196", "to_the_nearest_spectators_Å": ["H8–H(l) 2.23", "Si5–H(l) 2.42", "Si5–H(l) 2.59"], "structure_Å": "Si1 0.00 0.00 3.79; H2 -1.47 0.13 3.96; H3 0.35 -1.44 3.73; H4 0.63 0.56 5.03; Si5 0.81 1.44 2.08; H6 -0.14 2.56 2.39; Si7 2.61 2.21 3.43; H8 3.63 3.10 2.81; H9 1.93 3.00 4.51; H10 3.35 1.09 4.08; Si(s) 0.78 1.31 -0.42; H(l) 4.95 4.27 1.45; H(l) 1.54 3.56 1.16; H(l) 2.43 -0.56 2.39"}, "notes_on_the_results": {"doubts": ["SiH3SiHSiH3*, with the layer, moves an atom of the slab by about 1.15 Å, so it doesn't simply lie on the face as that was cut."]}, "run_times": ["a search for a fragment's layers with the learned potential PET-MAD (196 atoms): 9,263 s on 16 vCPUs (AMD EPYC).", "anneals by molecular dynamics, and relaxations with a learned potential, and not DFT (156 atoms): 119 s on one shared H100.", "relaxations with a learned potential, and not DFT, 2 runs (156 to 166 atoms): 1 to 2 s each on one shared H100.", "rev-vdW-DF2 relaxation of a slab in our DFT code, 7 runs (156 to 166 atoms): 159 to 533 s each on 16 vCPUs (AMD EPYC, Intel Xeon).", "rev-vdW-DF2 single point on a slab in our DFT code, with a search for lower electronic states, 3 runs (156 to 166 atoms): 41 to 563 s each on 16 vCPUs (AMD EPYC, Intel Xeon).", "a search for a fragment's poses with the learned potential PET-MAD (118 atoms): 644 s on 16 vCPUs (AMD EPYC).", "a search for a fragment's poses among spectators with the learned potential PET-MAD (166 atoms): 3,142 s on 16 vCPUs (Intel Xeon).", "r²SCAN+rVV10 single point on a slab in our DFT code, with a search for lower electronic states, 2 runs (156 to 166 atoms): 301 to 348 s each on 16 vCPUs (AMD EPYC, Intel Xeon).", "optB88-vdW single point on a slab in our DFT code, with a search for lower electronic states, 2 runs (156 to 166 atoms): 101 to 144 s each on 16 vCPUs (AMD EPYC, Intel Xeon).", "RPBE single point on a slab in our DFT code, with a search for lower electronic states, 2 runs (156 to 166 atoms): 57 to 98 s each on 16 vCPUs (AMD EPYC).", "rev-vdW-DF2 force constants of an adsorbate by finite differences in our DFT code, 2 runs (166 atoms): 435 to 491 s each on 16 vCPUs (AMD EPYC)."]}